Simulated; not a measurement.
{"material": "CuAu(101) on CaTiO₃(100) (orthorhombic perovskite structure)", "family": "metal films on oxides and halides", "design": {"metal": "CuAu(101)", "substrate": "CaTiO3(100)"}, "interface": "CuAu(101) on CaTiO₃(100) (orthorhombic perovskite structure)", "metal_structure": "L1₀", "model": "A clean film on a clean face, at 0 K. It is strained to a common cell with at least six of its atoms to a layer, and never to a smaller one or a multiple of that, even where the two lattices match, so it usually meets the face at many different sites. The work of adhesion is the work to part them, or twice the metal's surface energy if that is less. The contact angle follows from it by the Young–Dupré equation.", "method": "r²SCAN+rVV10 with PAW at 450 eV, in the DFT code. The learned potential PET-MAD searched for the face's reconstruction and the film's placing, and DFT relaxed the lowest that it found, with the ceramic's lower half held and the film's outer layers rigid. There is no dipole correction. Each material's crystal and surface energy, and an insulator's band edges, were calculated once beforehand, and aren't among this design's timed runs.", "check_against_measurements": {"summary": "The work of adhesion was compared with published wetting, mostly read at second hand (Harding 1970, Ogino 1973, Li 1992, Gladkikh 2015, and others). Nearly all is of liquid drops, whose works were divided by 0.78, the median ratio of the liquids' measured tensions to the calculated surface energies. On 46 pairs, changes were 0.73 J/m² off, against 0.84 for predicting none, but changes of substrate alone were no better than predicting none, and Fe, Co and Ni on silica came out about 1 J/m² too low. So the least change is supported only for a change of metal. A single contact angle, fitted to all pairs, does better, at 0.60. Pairs that reacted in the laboratory were left out, though some are allowed here, such as Ti on MgO. The angle was not scored, and the height and the barrier are unchecked. Three pairs that were found later, on Y₂O₃ and BaTiO₃, were missed by 0.4 to 0.6 J/m², and leave those figures nearly as they are. Only 16 of the listed crystals were compared, so the rest are unchecked, as are films of Sb, Bi and compounds.", "properties": {"work of adhesion": {"bar": "missed, with an error in a change of 0.73 J/m² where at most 0.45 was allowed, and 73% of signs right where 80% were needed", "least_change_taken_as_resolved": "0.8 J/m²"}}, "failed": {"a work of adhesion's change between two substrates": "an error in a change of 0.68 J/m², against a bar of 0.45 and 0.60 for predicting no change"}}, "known_limit": "The work to part is the strained film's, while the metal's surface energy is the unstrained one. The contact angle, the cap on the work of adhesion and any interface energy therefore mix the two, and may be biased where the strain changes the film's area by over 5%, as it does in this cell. The size of that bias wasn't calculated.", "warnings": ["A barrier below about 1 eV may be no barrier at all, since r²SCAN's Fermi level stops near its own conduction edge, which lies up to 0.8 eV below HSE06's.", "There is no Hubbard U, and no spin unless the metal is a magnet, so electrons that pass to the oxide's cations are poorly described.", "The film is perfectly ordered, and none of its elements is let gather at a face. Its contact angle is only formal."], "work_of_adhesion_J_per_m2": 0.79, "work_to_part_J_per_m2": 0.79, "work_to_part_before_sides_relax_J_per_m2": 0.94, "work_to_part_by_PET_MAD_J_per_m2": 0.37, "given_back_as_sides_relax_J_per_m2": {"film": 0.08, "ceramic": 0.08}, "contact_angle_degrees": 116, "metal_surface_energy_J_per_m2": 1.41, "ceramic_surface_energy_mean_of_both_faces_J_per_m2": 1.37, "first_layer_above_highest_ceramic_atom_angstrom": 2.22, "first_layer_to_nearest_ceramic_atom": {"Au–O": {"least_angstrom": 2.44, "mean_angstrom": 3.03, "film_atoms": 10, "film_atoms_near_the_least": 3, "near_means_within_angstrom": 0.35}, "Au–Ca": {"least_angstrom": 3.08, "mean_angstrom": 3.69, "film_atoms": 10, "film_atoms_near_the_least": 4, "near_means_within_angstrom": 0.35}, "Au–Ti": {"least_angstrom": 3.51, "mean_angstrom": 3.85, "film_atoms": 10, "film_atoms_near_the_least": 7, "near_means_within_angstrom": 0.35}, "Cu–O": {"least_angstrom": 1.96, "mean_angstrom": 2.85, "film_atoms": 10, "film_atoms_near_the_least": 3, "near_means_within_angstrom": 0.35}, "Cu–Ca": {"least_angstrom": 3.3, "mean_angstrom": 3.62, "film_atoms": 10, "film_atoms_near_the_least": 5, "near_means_within_angstrom": 0.35}, "Cu–Ti": {"least_angstrom": 3.19, "mean_angstrom": 3.73, "film_atoms": 10, "film_atoms_near_the_least": 3, "near_means_within_angstrom": 0.35}}, "in_the_top_angstrom_of_a_cell_of_the_bare_face": "4 O, 1 Ca and 2 Ti", "area_angstrom2": 122.1, "film_principal_strains": [0.0059, -0.0595], "angle_as_laid_between_film_shortest_in_plane_bond_and_face_shortest_repeat_degrees": 0.0, "k_mesh": [5, 1, 1], "electron_barrier_with_HSE06_edges_eV": 0.57, "ceramic_HSE06_gap_on_its_mesh_eV": 3.94, "barrier_range_over_the_middle_atoms_eV": 0.46, "barrier_definition": "The bulk's HSE06 conduction edge, lined up on the electrostatic potential at the slab's middle atoms, less the slab's r²SCAN+rVV10 Fermi level. The range is the span of those atoms' line-ups. That span is between single sites of a thin, relaxed slab, and isn't the mean's error. In 173 test designs the innermost atoms alone moved the mean by at most about 0.25 eV.", "bulk_HSE06_and_r2SCAN_edges_seconds_on_16_CPUs": 83, "crystals": ["CaTiO₃ is indexed in Pnma, with a = 5.435 Å, b = 7.608 Å, c = 5.350 Å, as DFT relaxed it. It started from the Crystallography Open Database's entry 1567488, which PET-MAD relaxed first.", "CuAu is indexed in P4/mmm, with a = 2.845 Å, c = 3.533 Å, as DFT relaxed it. It started from the Crystallography Open Database's entry 9004223, which PET-MAD relaxed first."], "structure_relaxed_by_PET_MAD": {"cell_angstrom": [[0.0, 5.35, 0.0], [-22.823, 0.0, 0.0], [0.0, 0.0, 30.264]], "elements": ["O", "O", "O", "O", "O", "O", "Ca", "Ca", "Ca", "O", "O", "O", "Ti", "Ti", "Ti", "Ti", "Ti", "Ti", "O", "O", "O", "Ca", "Ca", "Ca", "O", "O", "O", "O", "O", "O", "O", "O", "O", "O", "O", "O", "Ca", "Ca", "Ca", "O", "O", "O", "Ti", "Ti", "Ti", "Ti", "Ti", "Ti", "O", "O", "O", "Ca", "Ca", "Ca", "O", "O", "O", "O", "O", "O", "O", "O", "O", "O", "O", "O", "Ca", "Ca", "Ca", "O", "O", "O", "Ti", "Ti", "Ti", "Ti", "Ti", "Ti", "O", "O", "O", "Ca", "Ca", "Ca", "O", "O", "O", "O", "O", "O", "O", "O", "O", "O", "O", "O", "Ca", "Ca", "Ca", "O", "O", "O", "Ti", "Ti", "Ti", "Ti", "Ti", "Ti", "O", "O", "O", "Ca", "Ca", "Ca", "O", "O", "O", "O", "O", "O", "Cu", "Cu", "Cu", "Cu", "Cu", "Cu", "Cu", "Cu", "Cu", "Cu", "Au", "Au", "Au", "Au", "Au", "Au", "Au", "Au", "Au", "Au", "Cu", "Cu", "Cu", "Cu", "Cu", "Cu", "Cu", "Cu", "Cu", "Cu", "Au", "Au", "Au", "Au", "Au", "Au", "Au", "Au", "Au", "Au", "Cu", "Cu", "Cu", "Cu", "Cu", "Cu", "Cu", "Cu", "Cu", "Cu", "Au", "Au", "Au", "Au", "Au", "Au", "Au", "Au", "Au", "Au", "Cu", "Cu", "Cu", "Cu", "Cu", "Cu", "Cu", "Cu", "Cu", "Cu", "Au", "Au", "Au", "Au", "Au", "Au", "Au", "Au", "Au", "Au"], "positions_angstrom": [[-3.908, 1.726, 5.5], [-11.515, 1.726, 5.5], [-19.123, 1.726, 5.5], [-7.503, 1.726, 5.5], [-15.111, 1.726, 5.5], [-22.719, 1.726, 5.5], [-1.901, 2.681, 6.242], [-9.509, 2.681, 6.242], [-17.117, 2.681, 6.242], [-5.705, 4.988, 6.15], [-13.313, 4.988, 6.15], [-20.921, 4.988, 6.15], [-22.739, 0.257, 6.456], [-7.523, 0.257, 6.456], [-15.131, 0.257, 6.456], [-3.887, 0.257, 6.456], [-11.495, 0.257, 6.456], [-19.103, 0.257, 6.456], [-1.902, 0.121, 6.401], [-9.509, 0.121, 6.401], [-17.117, 0.121, 6.401], [-5.705, 2.774, 6.592], [-13.313, 2.774, 6.592], [-20.921, 2.774, 6.592], [-3.572, 3.74, 7.515], [-11.18, 3.74, 7.515], [-18.788, 3.74, 7.515], [-0.231, 3.74, 7.515], [-7.838, 3.74, 7.515], [-15.446, 3.74, 7.515], [-4.096, 1.06, 8.074], [-11.704, 1.06, 8.074], [-19.312, 1.06, 8.074], [-7.314, 1.06, 8.074], [-14.922, 1.06, 8.074], [-22.53, 1.06, 8.074], [-1.902, 5.338, 8.905], [-9.51, 5.338, 8.905], [-17.118, 5.338, 8.905], [-5.706, 3.09, 9.055], [-13.313, 3.09, 9.055], [-20.921, 3.09, 9.055], [-0.005, 2.808, 9.106], [-7.613, 2.808, 9.106], [-15.221, 2.808, 9.106], [-3.799, 2.808, 9.106], [-11.406, 2.808, 9.106], [-19.014, 2.808, 9.106], [-1.902, 2.283, 9.19], [-9.509, 2.283, 9.19], [-17.117, 2.283, 9.19], [-5.706, 0.095, 9.478], [-13.313, 0.095, 9.478], [-20.921, 0.095, 9.478], [-3.496, 4.233, 10.292], [-11.104, 4.233, 10.292], [-18.712, 4.233, 10.292], [-0.308, 4.233, 10.292], [-7.916, 4.233, 10.292], [-15.524, 4.233, 10.292], [-4.092, 1.564, 10.812], [-11.697, 1.566, 10.815], [-19.3, 1.561, 10.821], [-7.315, 1.556, 10.792], [-14.927, 1.555, 10.806], [-22.536, 1.554, 10.791], [-1.912, 2.747, 11.546], [-9.51, 2.754, 11.55], [-17.111, 2.745, 11.552], [-5.696, 4.946, 11.809], [-13.301, 4.948, 11.814], [-20.91, 4.954, 11.818], [-22.82, 0.11, 11.949], [-7.593, 0.113, 11.945], [-15.197, 0.113, 11.963], [-3.82, 0.112, 11.944], [-11.424, 0.12, 11.954], [-19.03, 0.107, 11.95], [-1.91, 0.387, 12.033], [-9.51, 0.39, 12.034], [-17.117, 0.382, 12.062], [-5.721, 2.67, 12.122], [-13.313, 2.673, 12.131], [-20.946, 2.68, 12.101], [-3.518, 3.697, 13.002], [-11.114, 3.704, 13.007], [-18.726, 3.686, 13.004], [-0.291, 3.678, 12.934], [-7.881, 3.683, 12.947], [-15.48, 3.671, 12.945], [-4.063, 0.998, 13.596], [-11.664, 1.01, 13.601], [-19.271, 0.971, 13.622], [-7.334, 1.003, 13.562], [-14.926, 1.001, 13.583], [-22.576, 0.989, 13.567], [-1.926, 0.031, 14.471], [-9.5, 0.05, 14.452], [-17.159, 0.02, 14.504], [-5.708, 2.844, 14.6], [-13.291, 2.875, 14.619], [-20.942, 2.846, 14.54], [-0.082, 2.852, 14.533], [-7.674, 2.86, 14.549], [-15.288, 2.845, 14.543], [-3.73, 2.811, 14.557], [-11.322, 2.834, 14.571], [-18.965, 2.785, 14.546], [-1.904, 2.253, 14.806], [-9.492, 2.259, 14.819], [-17.108, 2.257, 14.803], [-5.699, -0.026, 14.987], [-13.305, -0.043, 15.015], [-20.943, -0.048, 14.973], [-3.643, 4.256, 15.668], [-11.172, 4.287, 15.675], [-18.923, 4.196, 15.699], [-0.174, 4.316, 15.539], [-7.768, 4.333, 15.547], [-15.383, 4.325, 15.536], [-1.38, 5.816, 18.05], [-22.001, 7.354, 17.999], [-3.695, 9.513, 17.652], [-8.216, 6.342, 17.989], [-6.027, 7.864, 17.949], [-10.696, 4.496, 17.609], [-15.104, 6.859, 18.031], [-12.863, 8.365, 17.974], [-17.405, 5.312, 18.075], [-19.531, 9.174, 17.609], [-3.706, 6.838, 17.845], [-1.415, 8.443, 18.008], [-5.97, 5.223, 18.079], [-10.561, 7.205, 17.898], [-8.309, 8.969, 18.002], [-12.86, 5.756, 18.035], [-17.364, 7.906, 17.97], [-15.119, 9.522, 18.013], [-19.686, 6.477, 17.816], [-21.899, 4.7, 18.041], [-2.496, 7.504, 20.241], [-23.03, 9.132, 20.286], [-4.731, 5.976, 20.294], [-9.34, 8.029, 20.228], [-7.068, 9.643, 20.305], [-11.586, 6.488, 20.298], [-16.172, 8.587, 20.26], [-13.904, 4.824, 20.287], [-18.467, 6.969, 20.239], [-20.705, 5.442, 20.244], [-2.501, 4.829, 20.202], [-23.012, 6.452, 20.329], [-4.756, 8.633, 20.166], [-9.346, 5.356, 20.177], [-7.039, 6.974, 20.314], [-11.595, 9.156, 20.177], [-16.174, 5.91, 20.321], [-13.874, 7.514, 20.319], [-18.472, 9.641, 20.229], [-20.722, 8.103, 20.204], [-1.2, 5.459, 22.548], [-21.741, 7.064, 22.548], [-3.483, 9.204, 22.548], [-8.047, 5.994, 22.548], [-5.765, 7.599, 22.548], [-10.33, 9.739, 22.548], [-14.894, 6.529, 22.548], [-12.612, 8.134, 22.548], [-17.177, 4.924, 22.548], [-19.459, 8.669, 22.548], [-3.483, 6.529, 22.548], [-1.2, 8.134, 22.548], [-5.765, 4.924, 22.548], [-10.33, 7.064, 22.548], [-8.047, 8.669, 22.548], [-12.612, 5.459, 22.548], [-17.177, 7.599, 22.548], [-14.894, 9.204, 22.548], [-19.459, 5.994, 22.548], [-21.741, 9.739, 22.548], [-2.098, 6.932, 24.764], [-22.639, 8.538, 24.764], [-4.381, 5.327, 24.764], [-8.945, 7.468, 24.764], [-6.663, 9.073, 24.764], [-11.228, 5.862, 24.764], [-15.792, 8.003, 24.764], [-13.51, 9.608, 24.764], [-18.075, 6.398, 24.764], [-20.357, 4.792, 24.764], [-2.098, 9.608, 24.764], [-22.639, 5.862, 24.764], [-4.381, 8.003, 24.764], [-8.945, 4.792, 24.764], [-6.663, 6.398, 24.764], [-11.228, 8.538, 24.764], [-15.792, 5.327, 24.764], [-13.51, 6.932, 24.764], [-18.075, 9.073, 24.764], [-20.357, 7.468, 24.764]]}, "structure_relaxed_by_DFT": {"cell_angstrom": [[0.0, 5.35, 0.0], [-22.823, 0.0, 0.0], [0.0, 0.0, 30.264]], "elements": ["O", "O", "O", "O", "O", "O", "Ca", "Ca", "Ca", "O", "O", "O", "Ti", "Ti", "Ti", "Ti", "Ti", "Ti", "O", "O", "O", "Ca", "Ca", "Ca", "O", "O", "O", "O", "O", "O", "O", "O", "O", "O", "O", "O", "Ca", "Ca", "Ca", "O", "O", "O", "Ti", "Ti", "Ti", "Ti", "Ti", "Ti", "O", "O", "O", "Ca", "Ca", "Ca", "O", "O", "O", "O", "O", "O", "O", "O", "O", "O", "O", "O", "Ca", "Ca", "Ca", "O", "O", "O", "Ti", "Ti", "Ti", "Ti", "Ti", "Ti", "O", "O", "O", "Ca", "Ca", "Ca", "O", "O", "O", "O", "O", "O", "O", "O", "O", "O", "O", "O", "Ca", "Ca", "Ca", "O", "O", "O", "Ti", "Ti", "Ti", "Ti", "Ti", "Ti", "O", "O", "O", "Ca", "Ca", "Ca", "O", "O", "O", "O", "O", "O", "Cu", "Cu", "Cu", "Cu", "Cu", "Cu", "Cu", "Cu", "Cu", "Cu", "Au", "Au", "Au", "Au", "Au", "Au", "Au", "Au", "Au", "Au", "Cu", "Cu", "Cu", "Cu", "Cu", "Cu", "Cu", "Cu", "Cu", "Cu", "Au", "Au", "Au", "Au", "Au", "Au", "Au", "Au", "Au", "Au", "Cu", "Cu", "Cu", "Cu", "Cu", "Cu", "Cu", "Cu", "Cu", "Cu", "Au", "Au", "Au", "Au", "Au", "Au", "Au", "Au", "Au", "Au", "Cu", "Cu", "Cu", "Cu", "Cu", "Cu", "Cu", "Cu", "Cu", "Cu", "Au", "Au", "Au", "Au", "Au", "Au", "Au", "Au", "Au", "Au"], "positions_angstrom": [[-3.908, 1.726, 5.5], [-11.515, 1.726, 5.5], [-19.123, 1.726, 5.5], [-7.503, 1.726, 5.5], [-15.111, 1.726, 5.5], [-22.719, 1.726, 5.5], [-1.901, 2.681, 6.242], [-9.509, 2.681, 6.242], [-17.117, 2.681, 6.242], [-5.705, 4.988, 6.15], [-13.313, 4.988, 6.15], [-20.921, 4.988, 6.15], [-22.739, 0.257, 6.456], [-7.523, 0.257, 6.456], [-15.131, 0.257, 6.456], [-3.887, 0.257, 6.456], [-11.495, 0.257, 6.456], [-19.103, 0.257, 6.456], [-1.902, 0.121, 6.401], [-9.509, 0.121, 6.401], [-17.117, 0.121, 6.401], [-5.705, 2.774, 6.592], [-13.313, 2.774, 6.592], [-20.921, 2.774, 6.592], [-3.572, 3.74, 7.515], [-11.18, 3.74, 7.515], [-18.788, 3.74, 7.515], [-0.231, 3.74, 7.515], [-7.838, 3.74, 7.515], [-15.446, 3.74, 7.515], [-4.096, 1.06, 8.074], [-11.704, 1.06, 8.074], [-19.312, 1.06, 8.074], [-7.314, 1.06, 8.074], [-14.922, 1.06, 8.074], [-22.53, 1.06, 8.074], [-1.902, 5.338, 8.905], [-9.51, 5.338, 8.905], [-17.118, 5.338, 8.905], [-5.706, 3.09, 9.055], [-13.313, 3.09, 9.055], [-20.921, 3.09, 9.055], [-0.005, 2.808, 9.106], [-7.613, 2.808, 9.106], [-15.221, 2.808, 9.106], [-3.799, 2.808, 9.106], [-11.406, 2.808, 9.106], [-19.014, 2.808, 9.106], [-1.902, 2.283, 9.19], [-9.509, 2.283, 9.19], [-17.117, 2.283, 9.19], [-5.706, 0.095, 9.478], [-13.313, 0.095, 9.478], [-20.921, 0.095, 9.478], [-3.496, 4.233, 10.292], [-11.104, 4.233, 10.292], [-18.712, 4.233, 10.292], [-0.308, 4.233, 10.292], [-7.916, 4.233, 10.292], [-15.524, 4.233, 10.292], [-4.104, 1.565, 10.795], [-11.71, 1.567, 10.794], [-19.308, 1.564, 10.801], [-7.309, 1.562, 10.782], [-14.921, 1.559, 10.789], [-22.53, 1.558, 10.775], [-1.911, 2.749, 11.556], [-9.508, 2.752, 11.554], [-17.114, 2.747, 11.557], [-5.704, 4.941, 11.795], [-13.306, 4.944, 11.804], [-20.913, 4.95, 11.805], [-22.815, 0.116, 11.949], [-7.587, 0.116, 11.944], [-15.197, 0.117, 11.959], [-3.827, 0.116, 11.946], [-11.43, 0.12, 11.944], [-19.037, 0.112, 11.948], [-1.914, 0.398, 12.016], [-9.512, 0.4, 12.007], [-17.118, 0.392, 12.037], [-5.717, 2.668, 12.141], [-13.317, 2.67, 12.143], [-20.948, 2.675, 12.117], [-3.526, 3.706, 12.98], [-11.115, 3.713, 12.981], [-18.724, 3.703, 12.983], [-0.295, 3.699, 12.923], [-7.894, 3.7, 12.942], [-15.488, 3.69, 12.937], [-4.09, 1.01, 13.582], [-11.68, 1.019, 13.581], [-19.289, 0.994, 13.599], [-7.327, 1.013, 13.554], [-14.921, 1.02, 13.565], [-22.558, 1.013, 13.549], [-1.928, 0.052, 14.437], [-9.508, 0.053, 14.405], [-17.158, 0.038, 14.471], [-5.718, 2.895, 14.583], [-13.296, 2.909, 14.59], [-20.941, 2.898, 14.524], [-0.084, 2.879, 14.538], [-7.686, 2.867, 14.55], [-15.289, 2.863, 14.544], [-3.736, 2.828, 14.559], [-11.325, 2.843, 14.56], [-18.965, 2.809, 14.543], [-1.907, 2.273, 14.752], [-9.503, 2.259, 14.762], [-17.11, 2.272, 14.765], [-5.716, -0.046, 14.984], [-13.3, -0.046, 14.98], [-20.942, -0.048, 14.956], [-3.636, 4.302, 15.609], [-11.168, 4.312, 15.618], [-18.904, 4.244, 15.645], [-0.191, 4.355, 15.508], [-7.81, 4.345, 15.53], [-15.386, 4.358, 15.509], [-1.326, 5.822, 17.917], [-21.981, 7.339, 17.886], [-3.653, 9.536, 17.568], [-8.149, 6.375, 17.858], [-5.984, 7.881, 17.863], [-10.67, 4.512, 17.528], [-15.076, 6.848, 17.935], [-12.827, 8.362, 17.895], [-17.379, 5.312, 17.968], [-19.496, 9.164, 17.526], [-3.658, 6.86, 17.816], [-1.387, 8.46, 17.983], [-5.917, 5.24, 18.058], [-10.51, 7.23, 17.867], [-8.274, 9.006, 17.926], [-12.825, 5.76, 17.987], [-17.34, 7.912, 17.958], [-15.093, 9.52, 17.927], [-19.66, 6.469, 17.789], [-21.852, 4.689, 18.006], [-2.536, 7.579, 20.198], [-23.06, 9.211, 20.23], [-4.742, 6.077, 20.241], [-9.357, 8.119, 20.16], [-7.114, 9.708, 20.23], [-11.607, 6.565, 20.234], [-16.182, 8.671, 20.194], [-13.939, 4.887, 20.205], [-18.511, 7.03, 20.194], [-20.719, 5.527, 20.196], [-2.522, 4.9, 20.086], [-23.038, 6.518, 20.218], [-4.792, 8.72, 20.091], [-9.374, 5.43, 20.042], [-7.064, 7.031, 20.21], [-11.627, 9.222, 20.107], [-16.205, 5.977, 20.217], [-13.9, 7.568, 20.22], [-18.489, 9.697, 20.138], [-20.757, 8.18, 20.099], [-1.186, 5.435, 22.443], [-21.727, 7.04, 22.443], [-3.469, 9.18, 22.443], [-8.033, 5.97, 22.443], [-5.751, 7.575, 22.443], [-10.316, 9.715, 22.443], [-14.88, 6.505, 22.443], [-12.598, 8.11, 22.443], [-17.163, 4.9, 22.443], [-19.445, 8.645, 22.443], [-3.469, 6.505, 22.444], [-1.186, 8.11, 22.444], [-5.751, 4.9, 22.444], [-10.316, 7.04, 22.444], [-8.034, 8.645, 22.444], [-12.598, 5.435, 22.444], [-17.163, 7.575, 22.444], [-14.88, 9.18, 22.444], [-19.445, 5.97, 22.444], [-21.728, 9.715, 22.444], [-2.084, 6.908, 24.659], [-22.625, 8.514, 24.659], [-4.367, 5.303, 24.659], [-8.931, 7.444, 24.659], [-6.649, 9.049, 24.659], [-11.214, 5.838, 24.659], [-15.778, 7.979, 24.659], [-13.496, 9.584, 24.659], [-18.061, 6.374, 24.659], [-20.343, 4.768, 24.659], [-2.084, 9.584, 24.66], [-22.625, 5.838, 24.66], [-4.367, 7.979, 24.66], [-8.931, 4.768, 24.66], [-6.649, 6.374, 24.66], [-11.214, 8.514, 24.66], [-15.778, 5.303, 24.66], [-13.496, 6.908, 24.66], [-18.061, 9.049, 24.66], [-20.343, 7.444, 24.66]]}, "run_times": ["search of a film's placings with PET-MAD (200 atoms): 149 s on 16 vCPUs (AMD EPYC).", "r²SCAN+rVV10 relaxation of a slab, 5 runs (80 to 200 atoms): 85 to 1,736 s each on 16 vCPUs (AMD EPYC, Intel Xeon).", "r²SCAN+rVV10 levels of a slab (200 atoms): 252 s on 16 vCPUs (AMD EPYC)."]}